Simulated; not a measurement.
{"formula": "Pb2O(SeO4)", "space_group": "C2/m", "property": "electric field gradients and quadrupole couplings", "method": {"name": "r²SCAN", "program": "dft", "known_error": "In our tests on 74 crystals, 83 quadrupole couplings of various elements lay typically 10% from the measured ones, and within 25% four times in five, though small ones can be far off."}, "notes": ["The gradients are for atoms at rest. Vzz is the tensor's principal value of largest size. A coupling is the size of eQVzz/h, for the isotope's tabulated quadrupole moment Q (Stone, IAEA, INDC(NDS)-0833, 2021). A site's number counts its element's sites in the structure's order.", "Spin–orbit coupling is left out, which can move the gradients at and beside Pb. In our tests it moved some heavy elements' by next to nothing, and Bi's in Bi₂Se₃ by over half.", "We haven't compared a gradient at Pb1 and Pb2 with measurement, so the known error doesn't cover it.", "The remaining notes are on the crystal's structure and ground state.", "The gap in r²SCAN is typically 20 to 30% too narrow, by our tests."], "caution": "Some of these results are doubtful; see the notes after them.", "structure": {"cell": {"a": 14.093, "b": 5.75, "c": 7.21, "beta": 114.62}, "sites": [["Pb", "4i", 0.0186, 0, 0.2633], ["Pb", "4i", 0.3579, 0, 0.8894], ["Se", "4i", 0.3325, 0, 0.3405], ["O", "4g", 0, 0.2465, 0], ["O", "4i", 0.2091, 0, 0.3058], ["O", "4i", 0.4092, 0, 0.5871], ["O", "8j", 0.1458, 0.2686, 0.7718]], "relaxed_in": "r²SCAN", "starting_structure": "a calculated one from the Open Quantum Materials Database"}, "values": {"sites": {"Pb1": {"Vzz_1e21_V_per_m2": -48.7, "asymmetry": 0.91}, "Pb2": {"Vzz_1e21_V_per_m2": -37.3, "asymmetry": 0.72}, "Se": {"Vzz_1e21_V_per_m2": -0.84, "asymmetry": 0.61}, "O1": {"Vzz_1e21_V_per_m2": 0.67, "asymmetry": 0.8, "Vzz_axis": "at 45° to its shortest bond (to Pb)", "isotope": "17O", "quadrupole_coupling_size_MHz": 0.415, "highest_NQR_line_MHz": 0.113}, "O2": {"Vzz_1e21_V_per_m2": 17.5, "asymmetry": 0.07, "Vzz_axis": "towards a neighbouring Se", "isotope": "17O", "quadrupole_coupling_size_MHz": 10.9, "highest_NQR_line_MHz": 3.25}, "O3": {"Vzz_1e21_V_per_m2": 17.0, "asymmetry": 0.02, "Vzz_axis": "towards a neighbouring Se", "isotope": "17O", "quadrupole_coupling_size_MHz": 10.5, "highest_NQR_line_MHz": 3.16}, "O4": {"Vzz_1e21_V_per_m2": 17.0, "asymmetry": 0.07, "Vzz_axis": "towards a neighbouring Se", "isotope": "17O", "quadrupole_coupling_size_MHz": 10.5, "highest_NQR_line_MHz": 3.16}}}, "ground_state": {"method": "r²SCAN", "program": "dft", "energy_above_hull_meV_per_atom": 0, "magnetic_order": "none"}, "notes_on_the_results": {"notes": ["By Löwdin's projections, O2's p orbital along the axis of Vzz holds 1.37 electrons, and the two across it 1.82 each on average; O3's p orbital along the axis of Vzz holds 1.36 electrons, and the two across it 1.80 each on average; O4's p orbital along the axis of Vzz holds 1.37 electrons, and the two across it 1.79 each on average. These counts move charge from anions to cations, so they compare only between sites with like neighbours, and to about 0.03 electron. In our tests such counts followed large changes of a gradient, but not always those of about 10%.", "Where the asymmetry is near 1, Vzz's sign and axis say little."]}, "run_times": {"this_property": ["r²SCAN single point with electric field gradients (16 atoms, 147 k-points): 8 s on 16 vCPUs (AMD EPYC).", "r²SCAN single point (16 atoms, 147 k-points): 12 s on 16 vCPUs (AMD EPYC).", "Together these used 5.3 vCPU-minutes."]}}